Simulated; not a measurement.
{"formula": "LaNi2Si2", "space_group": "I4/mmm", "property": "surface energy and work function", "of": {"face": "(1 0 1)", "termination": "Si, with Ni at 0.43 Å beneath it as cut"}, "method": {"name": "r²SCAN on a slab", "program": "dft", "known_error": "In our r²SCAN tests, work functions were 0.2 eV too low on average and up to 0.7 (37 faces of 16 crystals), and five elements' mean surface energies within 21% of measurement; compounds' are untested."}, "notes": ["The slab has no spin, so any moment that Ni would take up at the face is left out.", "The surface stress is rough: in our test on one face of a metal, it went from 0.8 to 1.9 N/m with the mesh and the thickness.", "The cut breaks 18.5 La–Si (3.18 Å), 9.3 La–Ni (3.17 Å), 9.3 Ni–Si (2.33 Å) and 4.6 Si–Si (2.63 Å) bonds per nm², for the two new faces together.", "The slab is bare and stoichiometric. A learned potential (PET-OMat) chose its cut and starting positions, from which r²SCAN relaxed it. A reconstruction may have been missed, and no other thickness was tried."], "values": {"surface_energy_J_per_m2": 1.44, "work_function_eV": 4.56, "tensile_surface_stress_averaged_over_directions_N_per_m": 1.5, "outer_atoms_move_out_from_slab_middle_A": {"Si": -0.08}}, "structure": {"cell": {"a": 4.097, "c": 9.703}, "sites": [["La", "2a", 0, 0, 0], ["Ni", "4d", 0, 0.5, 0.25], ["Si", "4e", 0, 0, 0.3647]], "relaxed_in": "r²SCAN", "starting_structure": "a calculated one from the Materials Project", "slab": {"atoms": 20, "thickness_A": 15.1, "surface_cell": {"a": 4.1, "b": 5.65, "gamma": 111.3}}}, "ground_state": {"method": "r²SCAN", "program": "dft", "energy_above_hull_meV_per_atom": 0, "magnetic_order": "none"}, "notes_on_the_results": {"notes": ["Another cut of this face gives 1.6 J/m²."]}, "run_times": {"this_property": ["The learned potential PET-OMat, first guess at the structure, which DFT may not use (5 atoms): 8 s on 4 vCPUs (AMD EPYC).", "The learned potential PET-OMat, screening and relaxations of candidate slabs, 3 runs (at most 112 atoms): from 28 s (1 face) to 2.3 min (12 faces) on 16 vCPUs, summing to 3.2 min.", "r²SCAN relaxation in a fixed cell, 5 runs (cell with vacuum, 5 steps): from 21 s (15 atoms, 81 k-points) to 67 s (40 atoms, 36 k-points) on 16 vCPUs (Intel Xeon), summing to 3.9 min.", "r²SCAN single point, 6 runs: from 21 s (10 atoms, 1,372 k-points) to 82 s (40 atoms, 84 k-points, cell with vacuum) on 16 vCPUs (Intel Xeon), summing to 5.5 min.", "r²SCAN single point, 4 runs: from 9 s (5 atoms, 14×14×14 k-mesh) to 38 s (15 atoms, 196 k-points, cell with vacuum) on 4 vCPUs (AMD EPYC), summing to 1.8 min.", "Together these used 3.5 vCPU-hours.", "These runs were for 5 cuts of its faces together."]}}